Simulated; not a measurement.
{"formula": "CaHg(SO4)2", "space_group": "P-3m1", "property": "band gap", "method": {"name": "HSE06, without phonons or spin–orbit coupling, but for the values that name the coupling", "program": "dft", "known_error": "In our tests on crystals other than halides to which it gave 4 to 6 eV, HSE06 missed 14 measured band gaps by 0.4 eV on average, nearly always too narrow, and 28 edges of absorption by as much, either way."}, "notes": ["The change that spin–orbit coupling makes to the gap is from HSE06 made self-consistent with it."], "structure": {"cell": {"a": 5.192, "c": 7.222}, "sites": [["Ca", "1a", 0, 0, 0], ["Hg", "1b", 0, 0, 0.5], ["S", "2d", "1/3", "2/3", 0.1958], ["O", "2d", "1/3", "2/3", 0.9932], ["O", "6i", 0.1769, 0.8231, 0.262]], "relaxed_in": "r²SCAN", "starting_structure": "a calculated one from the Alexandria database"}, "values": {"band_gap_eV": 4.18, "gap_type": "indirect", "valence_top_at": "A", "conduction_bottom_at": "Γ", "least_direct_gap_eV": 4.36, "least_direct_gap_at": "Γ", "band_gap_with_spin_orbit_eV": 4.15, "least_direct_gap_with_spin_orbit_eV": 4.37}, "ground_state": {"method": "r²SCAN", "program": "dft", "energy_above_hull_meV_per_atom": 81, "band_gap_eV": 2.96, "band_gap_with_spin_orbit_eV": 2.93, "magnetic_order": "none"}, "run_times": {"this_property": ["HSE06 single point (12 atoms, 72 k-points): 18 s on 16 vCPUs (Intel Xeon).", "HSE06 single point with band energies (12 atoms, 36 k-points, bands at 1 k-point): 12 s on 16 vCPUs (Intel Xeon).", "HSE06+SOC single point with band energies (12 atoms, 36 k-points, bands at 1 k-point): 86 s on 16 vCPUs (Intel Xeon).", "Together these used 31 vCPU-minutes."]}}